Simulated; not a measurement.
{"formula": "KSrZnF6", "space_group": "Imma", "property": "band gap", "method": {"name": "HSE06, without phonons or spin–orbit coupling", "program": "dft", "known_error": "We have no test on such magnets, and in our tests on 44 magnetic insulators of 3d metals HSE06 missed the measured gap by 0.7 eV on average."}, "notes": ["Coordinates of k are in the reciprocal axes of the conventional cell.", "The remaining notes are on the crystal's structure and ground state.", "r²SCAN can choose the wrong magnetic order, or give one to a crystal that really has none."], "structure": {"cell": {"a": 7.638, "b": 7.721, "c": 9.646}, "sites": [["K", "4e", 0, 0.25, 0.5879], ["Sr", "4a", 0, 0, 0], ["Zn", "4c", 0.25, 0.25, 0.25], ["F", "4e", 0, 0.25, 0.1695], ["F", "4e", 0, 0.25, 0.8579], ["F", "16j", 0.2053, 0.0793, 0.383]], "relaxed_in": "r²SCAN", "starting_structure": "a calculated one from the Alexandria database"}, "values": {"band_gap_eV": 2.02, "gap_type": "indirect, but nearly direct", "valence_top_at": "Γ", "conduction_bottom_at": "zone-boundary point k = (0.5, 0, 0.5)", "least_direct_gap_eV": 2.04, "least_direct_gap_at": "zone-boundary point k = (0.5, 0, 0.5)", "sizes_of_the_largest_moments_within_atomic_spheres_μB": {"Zn": 0.3, "F": 0.17}}, "ground_state": {"method": "r²SCAN", "program": "dft", "energy_above_hull_meV_per_atom": 40, "band_gap_eV": 0.62, "magnetic_order": "antiferromagnetic"}, "run_times": {"this_property": ["HSE06 single point with band energies (18 atoms, 3×3×3 k-mesh, bands at 6 k-points, spin-polarised): 37 s on 16 vCPUs (Intel Xeon)."]}}